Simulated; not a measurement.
{"formula": "CsPb2PdBr8", "space_group": "P-1", "property": "refractive index and optical absorption", "method": {"name": "r²SCAN+rVV10 by independent particles, moved to HSE06's gap, without excitons, local fields, phonons or spin–orbit coupling", "program": "dft", "known_error": "We have no test on magnets, and in our tests on 54 other crystals with direct gaps over 1.2 eV, it missed the refractive index measured below the gap by 3% on average."}, "notes": ["Spin–orbit coupling, which is left out, may change the gap and this spectrum.", "The onsets share the error of HSE06's gap. In our one test on a magnet of a 4d or 5d metal HSE06's gap was about 2 eV wider than the measured one, and in 44 magnetic insulators of 3d metals it missed by 0.7 eV on average.", "The remaining notes are on the crystal's structure and ground state.", "Without a U, the gap in r²SCAN+rVV10 of a compound with moments on an open d shell can be several times too narrow.", "r²SCAN+rVV10 can choose the wrong magnetic order, or give one to a crystal that really has none."], "caution": "Some of these results are doubtful; see the notes after them.", "values": {"refractive_index_at_long_wavelengths": 2.42, "electronic_permittivity": 5.88, "refractive_index_at_589_nm": 2.61, "refractive_index_at_589_nm_by_polarisation": {"at 48° from b": 2.6, "at 56° from c": 2.53, "at 34° from a": 2.9}, "birefringence_at_long_wavelengths": 0.235, "birefringence_at_589_nm": 0.364, "abbe_number": null, "onset_of_direct_absorption_at_1_per_μm_eV": 1.49, "onset_above_band_gap_eV": 0.13, "onset_of_direct_absorption_at_10_per_μm_eV": 1.5, "direct_absorption_at_589_nm_per_μm": 12, "efficiency_of_an_ideal_solar_cell_0.5_μm_thick_by_direct_absorption_percent": 24.4}, "structure": {"cell": {"a": 6.77, "b": 6.95, "c": 8.974, "alpha": 67.77, "beta": 86.78, "gamma": 78.54}, "sites": [["Cs", "1a", 0, 0, 0], ["Pb", "2i", 0.4864, 0.6273, 0.7215], ["Pd", "1b", 0, 0, 0.5], ["Br", "2i", 0.0302, 0.675, 0.7549], ["Br", "2i", 0.2721, 0.1098, 0.6015], ["Br", "2i", 0.2744, 0.7488, 0.3776], ["Br", "2i", 0.4441, 0.2504, 0.0085]], "relaxed_in": "r²SCAN+rVV10", "starting_structure": "a calculated one from the Alexandria database"}, "ground_state": {"method": "r²SCAN+rVV10", "program": "dft", "energy_above_hull_meV_per_atom": 51, "magnetic_order": "antiferromagnetic"}, "notes_on_the_results": {"notes": ["Every transition is moved up by 0.76 eV, which makes the least direct gap 1.49 eV, as in HSE06. The band gap in HSE06 is 1.36 eV, and without phonons nothing is absorbed between the two.", "The transition across r²SCAN+rVV10's least direct gap is forbidden or nearly so: its Kane energy 2|p|²/m is under 0.01 eV. No transition at that point up to 3.0 eV higher has a mean Kane energy of 1 eV. But absorption is strong just above that gap, so the transition across the least direct gap doesn't describe the edge.", "Up to 8 eV, the mean ε₂, smoothed by 0.1 eV, has peaks of 5.3 at 2.6 eV and 7.2 at 6.1 eV.", "Light of 589 nm lies above the direct gap, so the index there is the real part of a complex one, which we haven't tested and which can change fast with the wavelength. The mean index doesn't rise from 656 nm to 486, where it is 2.99 and 2.53, so it has no Abbe number.", "Sunlight (AM1.5G) offers 34.4 mA/cm² above the band gap of 1.36 eV, of which a film 500 nm thick on a mirror, with no reflection at its front, absorbs 25.1 by direct transitions. With only the radiative loss of a perfect absorber with that gap, a film's efficiency would be 24.4%. That is as uncertain as the absorption near the edge.", "The shift exceeds the gap that it corrects, so the strength of the absorption near the edge is uncertain. Where that absorption is strong, the index is uncertain too, even at long wavelengths. In a magnet one shift for all transitions is crude, and those within an ion's own shell, which colour many such crystals, are missing. With Pb, spin–orbit coupling could lower the edge by anything from almost nothing to about 1.2 eV, and no value from this spectrum is corrected for that. If p, d or f levels of Pb form a band edge, spin–orbit coupling mixes them, which can brighten a weak or forbidden transition, though not one that parity forbids."]}, "run_times": {"this_property": ["HSE06 single point with band energies (24 atoms, 12 k-points, bands at 8 k-points, spin-polarised): 40 s on 32 vCPUs (AMD EPYC).", "r²SCAN+rVV10 single point with independent-particle optics (24 atoms, 60 k-points, 30-point k-mesh for the optics, 253 bands, k·p interpolation between the k-points, spin-polarised): 72 s on 16 vCPUs (AMD EPYC).", "r²SCAN+rVV10 single point with independent-particle optics (24 atoms, 60 k-points, 1 k-point for the optics, 49 empty bands, spin-polarised): 1.9 min on 16 vCPUs (Intel Xeon).", "Together these used 71 vCPU-minutes."]}}